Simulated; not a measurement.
{"formula": "InCr2S4", "space_group": "Fd-3m", "property": "electric field gradients and quadrupole couplings", "method": {"name": "r²SCAN", "program": "dft", "known_error": "In our tests on 74 crystals, none a known magnet or with a U, 83 quadrupole couplings lay typically 10% from the measured ones, but small ones can be far off, and in four salts with nearly degenerate d orbitals Fe's Mössbauer splittings were mostly 1.6 to 3 times too large."}, "notes": ["The gradients are for atoms at rest. Vzz is the tensor's principal value of largest size. A coupling is the size of eQVzz/h, for the isotope's tabulated quadrupole moment Q (Stone, IAEA, INDC(NDS)-0833, 2021).", "Spin–orbit coupling is left out, which can move the gradients at and beside In. In our tests it moved some heavy elements' by next to nothing, and Bi's in Bi₂Se₃ by over half.", "The gradients are those of the magnetic state, whose order, uneven filling of the orbitals or slight distortion can give a site a gradient or an asymmetry that the structure's symmetry forbids. Where it makes a site's atoms differ, the largest is given. An NQR line leaves out the hyperfine field of that order, which would split it.", "The remaining notes are on the crystal's structure and ground state.", "Without a U, r²SCAN can turn an insulating sulfide or selenide with moments into a metal, as r²SCAN did GaV₄S₈ in our tests, though most such metals had no gap in HSE06 either.", "r²SCAN can give a metal moments that are too large, or that the real one lacks, and can choose the wrong order."], "caution": "Some of these results are doubtful; see the notes after them.", "values": {"sites": {"In": {"Vzz_1e21_V_per_m2": 0.0}, "Cr": {"Vzz_1e21_V_per_m2": -0.8, "asymmetry": 0.0, "isotope": "53Cr", "quadrupole_coupling_size_MHz": 2.92, "highest_NQR_line_MHz": 1.46}, "S": {"Vzz_1e21_V_per_m2": 6.82, "asymmetry": 0.0, "Vzz_axis": "along ⟨111⟩ (towards a neighbouring In)", "isotope": "33S", "quadrupole_coupling_size_MHz": 11.4, "highest_NQR_line_MHz": 5.72}}}, "structure": {"origin_choice": 2, "cell": {"a": 10.384}, "sites": [["In", "8a", 0.125, 0.125, 0.125], ["Cr", "16d", 0.5, 0.5, 0.5], ["S", "32e", 0.2642, 0.2642, 0.2642]], "relaxed_in": "r²SCAN", "starting_structure": "a calculated one from the Alexandria database"}, "ground_state": {"method": "r²SCAN", "program": "dft", "energy_above_hull_meV_per_atom": 22, "magnetic_order": "ferromagnetic"}, "notes_on_the_results": {"notes": ["Among the atoms of S, Vzz lies along 4 different directions.", "By Löwdin's projections, S's p orbital along the axis of Vzz holds 1.45 electrons, and the two across it 1.64 each on average. These counts move charge from anions to cations, so they compare only between sites with like neighbours, and to about 0.03 electron. In our tests an imbalance of under 0.2 electron followed the gradient poorly.", "At Cr, a coarser mesh of k-points may change the gradient by up to a quarter, or by 0.04 × 10²¹ V/m² where it is small."]}, "run_times": {"this_property": ["r²SCAN single point with electric field gradients (14 atoms, 9×9×9 k-mesh, spin-polarised): 16 s on 16 vCPUs (AMD EPYC).", "r²SCAN single point with electric field gradients (14 atoms, 7×7×7 k-mesh, spin-polarised): 33 s on 4 vCPUs (AMD EPYC).", "r²SCAN single point (14 atoms, 7×7×7 k-mesh, spin-polarised): 38 s on 4 vCPUs (AMD EPYC).", "Together these used 9.0 vCPU-minutes."]}}